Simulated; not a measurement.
{"formula": "B", "space_group": "R-3m", "property": "electric field gradients and quadrupole couplings", "method": {"name": "r²SCAN", "program": "dft", "known_error": "In our tests on 74 crystals, 83 quadrupole couplings of various elements lay typically 10% from the measured ones, and within 25% four times in five, though small ones can be far off."}, "notes": ["The gradients are for atoms at rest. Vzz is the tensor's principal value of largest size. A coupling is the size of eQVzz/h, for the isotope's tabulated quadrupole moment Q (Stone, IAEA, INDC(NDS)-0833, 2021). A site's number counts its element's sites in the structure's order.", "The remaining notes are on the crystal's structure and ground state.", "The gap in r²SCAN is typically 20 to 30% too narrow, by our tests."], "caution": "The crystal's structure or ground state is in some doubt; see the notes after the results.", "structure": {"cell": {"a": 4.899, "c": 12.514}, "sites": [["B", "18h", 0.1185, 0.8815, 0.3914], ["B", "18h", 0.1371, 0.8629, 0.1424]], "relaxed_in": "r²SCAN", "starting_structure": "a measured one from the Crystallography Open Database"}, "values": {"sites": {"B1": {"Vzz_1e21_V_per_m2": -1.49, "asymmetry": 0.2, "Vzz_axis": "towards a neighbouring B", "isotope": "11B", "quadrupole_coupling_size_MHz": 1.46, "highest_NQR_line_MHz": 0.735}, "B2": {"Vzz_1e21_V_per_m2": 0.87, "asymmetry": 0.42, "Vzz_axis": "at 58° to its shortest bond (to B)", "isotope": "11B", "quadrupole_coupling_size_MHz": 0.85, "highest_NQR_line_MHz": 0.437}}}, "ground_state": {"method": "r²SCAN", "program": "dft", "energy_above_hull_meV_per_atom": 0, "magnetic_order": "none"}, "notes_on_the_results": {"notes": ["By Löwdin's projections, B1's p orbital along the axis of Vzz holds 0.94 electrons, and the two across it 0.72 each on average; B2's p orbital along the axis of Vzz holds 0.73 electrons, and the two across it 0.78 each on average. These counts move charge from anions to cations, so they compare only between sites with like neighbours, and to about 0.03 electron. They can explain a change of tens of percent in a gradient, but no smaller one.", "The remaining notes are on the crystal's structure and ground state.", "Learned potentials relaxed some other structures of this formula and put them higher, and DFT didn't calculate them, so one may still be lower."]}, "run_times": {"this_property": ["r²SCAN single point with electric field gradients (12 atoms, 432 k-points): 4 s on 4 vCPUs (Intel Xeon).", "r²SCAN single point (12 atoms, 432 k-points): 5 s on 4 vCPUs (Intel Xeon).", "Together these used 36 vCPU-seconds."]}}